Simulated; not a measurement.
{"formula": "Ca2Au5Ge3", "space_group": "Ibam", "property": "Bader charges", "method": {"name": "r²SCAN, with Bader's analysis of the density", "program": "our DFT code", "known_error": "In our tests on over 100 crystals, our DFT code's and VASP's mean charges of an element differed by 0.01 e in the median, and by about 0.3 e at most, in perchlorates, where our DFT code's match a calculation with all the electrons."}, "notes": ["Sites are numbered by element in the order of the structure's list, and are given only where an element's atoms differ by 0.05 e or more.", "A Bader charge is not an oxidation state: in a salt it's usually smaller, and in an alloy it also counts how the atoms share the space.", "Our own script averages the atoms' charges, and gives any maximum of the density on a bond between two like atoms of a non-metal or metalloid to those atoms.", "Electrons between the atoms, as in an electride, count as an atom's unless the density has a maximum there.", "The values leave out spin–orbit coupling."], "structure": {"cell": {"a": 11.018, "b": 12.196, "c": 6.146}, "sites": [["Ca", "8j", 0.2366, 0.1316, 0], ["Au", "4a", 0, 0, 0.25], ["Au", "8g", 0, 0.2556, 0.25], ["Au", "8j", 0.1519, 0.3945, 0], ["Ge", "4b", 0.5, 0, 0.25], ["Ge", "8j", 0.1266, 0.8696, 0]], "relaxed_in": "r²SCAN", "starting_structure": "a calculated one from the Alexandria database"}, "values": {"mean_charges_e": {"Ca": 1.48, "Au": -0.71, "Ge": 0.2}, "charges_of_unlike_sites_e": {"Au1": -0.7, "Au2": -0.56, "Au3": -0.88, "Ge1": 0.3, "Ge2": 0.15}, "mean_basin_volumes_Å3": {"Ca": 14.4, "Au": 24.7, "Ge": 18.0}}, "ground_state": {"method": "r²SCAN", "program": "our DFT code", "energy_above_hull_meV_per_atom": 42, "magnetic_order": "none"}, "run_times": {"this_property": ["Our DFT code, r²SCAN single point with Bader charges (20 atoms, 256 k-points): 66 s on 16 vCPUs (Intel Xeon)."]}}